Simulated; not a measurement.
{"formula": "La2Pd4GaAs3", "space_group": "P-4m2", "property": "band gap", "method": {"name": "HSE06, without phonons or spin–orbit coupling", "program": "dft", "known_error": "In our tests HSE06 closed several narrow gaps, of up to 0.3 eV, and an optical one of 0.75 eV. A zero can also be false where the real crystal has a lower symmetry."}, "structure": {"cell": {"a": 4.355, "c": 10.289}, "sites": [["La", "2g", 0, 0.5, 0.2447], ["Pd", "1a", 0, 0, 0], ["Pd", "1b", 0.5, 0.5, 0], ["Pd", "2g", 0, 0.5, 0.6254], ["Ga", "1c", 0.5, 0.5, 0.5], ["As", "1d", 0, 0, 0.5], ["As", "2g", 0, 0.5, 0.8658]], "relaxed_in": "r²SCAN", "starting_structure": "a calculated one from the Alexandria database"}, "values": {"band_gap_eV": 0.0}, "ground_state": {"method": "r²SCAN", "program": "dft", "energy_above_hull_meV_per_atom": 59, "band_gap_eV": 0.0, "magnetic_order": "none"}, "run_times": {"this_property": ["HSE06 single point with band energies (10 atoms, 72 k-points, bands at 5 k-points): 38 s on 16 vCPUs (AMD EPYC)."]}}